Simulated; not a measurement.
{"formula": "Ca3Fe4Mo6O24", "space_group": "P-1", "property": "relaxed structure and formation energy", "method": {"name": "r²SCAN+U (U = 2.5 eV on Fe and 2.7 eV on Mo)", "program": "dft", "known_error": "On oxides and halides with a U in our tests, it missed measured formation enthalpies by 0.03 eV per atom and volumes by 1% on average. Its competing phases and elements may have used any of our builds. Put on one zero, their energies agreed within 0.13 meV per atom in nine of ten, but about one magnetic run in fifty ended in another state."}, "notes": ["DFT took every step of the relaxation. No distortion of lower symmetry was looked for, except any that an order of spins or orbitals brings, so the crystal may be unstable against one.", "The hull is built from a list of measured and predicted phases of these elements, in the same method. Most of those were relaxed by a learned potential and then loosely by DFT, which in a few left the potential's cell as it was.", "The energies of the metals with a U, and of O₂, F₂ and Cl₂, each have a shift that is fitted to measured formation enthalpies.", "A label such as Ca1 counts that element's sites, in the structure's order.", "The formation energy is relative to fcc Ca, Fe's fitted energy, Mo's fitted energy and O₂'s fitted energy.", "The gap in r²SCAN+U may be too narrow, but a U on Mo or W can also open a gap in a crystal that is really a metal.", "r²SCAN+U can choose the wrong magnetic order, or give one to a crystal that really has none."], "caution": "Some of these results are doubtful; see the notes after them.", "structure": {"cell": {"a": 7.122, "b": 8.558, "c": 10.458, "alpha": 105.37, "beta": 105.18, "gamma": 106.98}, "sites": [["Ca", "1a", 0, 0, 0], ["Ca", "2i", 0.3322, 0.82, 0.3056], ["Fe", "2i", 0.0268, 0.6989, 0.5067], ["Fe", "2i", 0.3896, 0.4641, 0.1048], ["Mo", "2i", 0.1077, 0.594, 0.8264], ["Mo", "2i", 0.1733, 0.1549, 0.7619], ["Mo", "2i", 0.3739, 0.236, 0.363], ["O", "2i", -0.0029, 0.2552, 0.6717], ["O", "2i", 0.0875, 0.5762, 0.6473], ["O", "2i", 0.1383, 0.5231, 0.1643], ["O", "2i", 0.1585, 0.813, 0.919], ["O", "2i", 0.1364, 0.9489, 0.6442], ["O", "2i", 0.2149, 0.2196, 0.9536], ["O", "2i", 0.1769, 0.0208, 0.2416], ["O", "2i", 0.2707, 0.3497, 0.4711], ["O", "2i", 0.3178, 0.5467, 0.9204], ["O", "2i", 0.4245, 0.8168, 0.535], ["O", "2i", 0.4471, 0.3454, 0.2549], ["O", "2i", 0.4451, 0.2823, 0.7729]], "relaxed_in": "r²SCAN+U (U = 2.5 eV on Fe and 2.7 eV on Mo)", "before_relaxation": {"source": "a calculated one from the Materials Project", "space_group": "P-1", "cell": {"a": 7.249, "b": 8.737, "c": 10.609, "alpha": 105.35, "beta": 106.34, "gamma": 104.24}, "sites": [["Ca", "1a", 0, 0, 0], ["Ca", "2i", 0.2928, 0.8011, 0.2959], ["Fe", "2i", 0.0433, 0.7065, 0.5133], ["Fe", "2i", 0.3728, 0.4606, 0.0997], ["Mo", "2i", 0.1151, 0.5963, 0.83], ["Mo", "2i", 0.212, 0.1604, 0.7672], ["Mo", "2i", 0.3921, 0.2463, 0.3676], ["O", "2i", 0.006, 0.2265, 0.6635], ["O", "2i", 0.0797, 0.5597, 0.647], ["O", "2i", 0.1152, 0.5198, 0.153], ["O", "2i", 0.1582, 0.8115, 0.9181], ["O", "2i", 0.1737, 0.9456, 0.6647], ["O", "2i", 0.2061, 0.2168, 0.9508], ["O", "2i", 0.2409, 0.033, 0.2394], ["O", "2i", 0.2449, 0.3129, 0.4638], ["O", "2i", 0.33, 0.5416, 0.9164], ["O", "2i", 0.3735, 0.7563, 0.5111], ["O", "2i", 0.4353, 0.3745, 0.2675], ["O", "2i", 0.4783, 0.2813, 0.7837]]}}, "values": {"formation_energy_eV_per_atom": -2.133, "energy_above_hull_meV_per_atom": 121, "band_gap_eV": 1.32, "gap_is_direct": false, "least_direct_gap_eV": 1.38, "density_g_per_cm3": 3.96, "volume_Å3_per_atom": 14.77, "magnetic_order": "ferrimagnetic", "kind_of_order_is_decided_in_this_method": false, "net_moment_μB_per_formula_unit": 14.0, "dimensions_of_bonding": 3, "is_polar": false, "nearest_neighbours_Å": {"Mo–O": 1.74, "Fe–O": 1.98, "Ca–O": 2.25}, "neighbours": {"Ca1": "6 O (2 at 2.30, 2 at 2.32 and 2 at 2.44 Å) [CaO₆ octahedron, angles 71 to 109°]", "Ca2": "6 O (5 at 2.25 to 2.44 and 1 at 2.83 Å)", "Fe1": "6 O (5 at 1.98 to 2.23 and 1 at 2.62 Å) [FeO₆ octahedron, uneven bonds, angles 78 to 108°]", "Fe2": "6 O at 1.99 to 2.21 Å [FeO₆ octahedron, uneven bonds, angles 82 to 101°]", "Mo1 and Mo3": "4 O at 1.74 to 1.81 Å [MoO₄ tetrahedron, angles 103 to 115°]", "Mo2": "5 O (4 at 1.76 to 1.91 and 1 at 2.49 Å) [1 more O at 3.03 Å]", "O1, O3, O6 and O12": "1 Mo at 1.79 to 1.91 Å, 1 Fe at 1.98 to 2.19 Å and 1 Ca at 2.25 to 2.34 Å", "O2 and O9": "1 Mo at 1.78 to 1.80 Å and 2 Fe at 2.05 to 2.23 Å", "O4": "1 Mo at 1.74 Å and 1 Ca at 2.32 Å", "O5, O8 and O11": "1 Mo at 1.74 to 1.76 Å and 1 Fe at 2.02 to 2.12 Å (Mo–O–Fe 136 to 167°)", "O7": "2 Mo at 1.81 and 2.49 Å and 2 Ca at 2.44 Å", "O10": "1 Mo at 1.80 Å, 2 Ca at 2.32 and 2.83 Å and 1 Fe at 2.62 Å"}, "shortest_distances_of_other_pairs_Å": {"Fe–Fe": 3.1, "Ca–Mo": 3.36, "Fe–Mo": 3.4, "Ca–Fe": 3.41, "Mo–Mo": 3.83, "Ca–Ca": 3.96}, "lowest_mixture_of_other_formulas": [{"formula": "CaMoO4", "space_group": "I4_1/a", "share_of_atoms": 0.486, "formation_energy_eV_per_atom": -2.662, "structure_is_from": "the Materials Project"}, {"formula": "Fe2O3", "space_group": "R-3c", "share_of_atoms": 0.27, "formation_energy_eV_per_atom": -1.703, "structure_is_from": "the Materials Project"}, {"formula": "MoO2", "space_group": "P4_2/mnm", "share_of_atoms": 0.243, "formation_energy_eV_per_atom": -2.052, "structure_is_from": "the Materials Project"}], "energy_above_that_mixture_meV_per_atom": 121, "lower_form_from_a_second_start": {"space_group": "P-1", "cell": {"a": 7.264, "b": 8.821, "c": 9.833, "alpha": 104.07, "beta": 107.01, "gamma": 102.88}, "sites": [["Ca", "1a", 0, 0, 0], ["Ca", "2i", 0.2617, 0.7986, 0.2511], ["Fe", "2i", 0.0472, 0.6934, 0.516], ["Fe", "2i", 0.3927, 0.4675, 0.1139], ["Mo", "2i", 0.106, 0.5928, 0.852], ["Mo", "2i", 0.2154, 0.1516, 0.7614], ["Mo", "2i", 0.396, 0.2492, 0.385], ["O", "2i", 0.0108, 0.2134, 0.6609], ["O", "2i", 0.0676, 0.5575, 0.6515], ["O", "2i", 0.1403, 0.5227, 0.152], ["O", "2i", 0.1576, 0.7924, 0.9868], ["O", "2i", 0.167, 0.9409, 0.6792], ["O", "2i", 0.2253, 0.1916, 0.9496], ["O", "2i", 0.2359, 0.0536, 0.2472], ["O", "2i", 0.2494, 0.3116, 0.4853], ["O", "2i", 0.3283, 0.5231, 0.9209], ["O", "2i", 0.3768, 0.7705, 0.4976], ["O", "2i", 0.4519, 0.3835, 0.2865], ["O", "2i", 0.4535, 0.2591, 0.7636]]}}, "notes_on_the_results": {"notes": ["The crystal's relaxation moved far from the starting structure.", "Through its 6 O, Ca1 shares edges with 2 Mo, and corners with 2 Ca (Ca–O–Ca 126°), 2 Fe and 4 Mo. Through its 6 O, Ca2 shares edges with 1 Ca, 2 Fe and 2 Mo, and corners with 1 Ca (Ca–O–Ca 126°), 1 Fe and 3 Mo. Through its 6 O, each Fe shares edges with 1 Ca and 1 Fe, and corners with 1 Ca and 6 Mo. Through its 4 O, Mo1 shares corners with 2 Ca and 5 Fe. Through its 5 O, Mo2 shares edges with 2 Ca, and corners with 1 Ca, 4 Fe and 1 Mo (Mo–O–Mo 131°). Through its 4 O, Mo3 shares an edge with 1 Ca, and corners with 2 Ca, 3 Fe and 1 Mo (Mo–O–Mo 131°).", "Started from a learned potential's guess instead, DFT relaxes the crystal into another form, with space group P-1 and 14.98 Å³ per atom, which is 3 meV per atom lower. That form is ferrimagnetic, with moments of up to 3.39 μB within atomic spheres.", "Neighbours in that form: Ca1 and Ca2 have 6 O at 2.24 to 2.47 Å. Fe1 and Fe2 have 6 O at 1.98 to 2.41 Å [FeO₆ octahedron, uneven bonds, angles 78 to 105°]. Mo1 has 4 O (1 at 1.81, 2 at 1.84 and 1 at 1.86 Å) [MoO₄ tetrahedron, angles 102 to 124°]. Mo2 and Mo3 have 4 O at 1.74 to 1.80 Å [MoO₄ tetrahedron, angles 105 to 113°]. O1, O3 and O12 have 1 Mo at 1.77 to 1.84 Å, 1 Fe at 2.07 to 2.26 Å and 1 Ca at 2.24 to 2.37 Å. O2 and O9 have 1 Mo at 1.84 to 1.86 Å and 2 Fe at 1.99 to 2.22 Å. O4 and O7 have 1 Mo at 1.79 to 1.81 Å and 2 Ca at 2.31 to 2.47 Å. O5, O8 and O11 have 1 Mo at 1.74 to 1.76 Å and 1 Fe at 1.98 to 2.18 Å (Mo–O–Fe 148 to 162°). O6 and O10 have 1 Mo at 1.77 to 1.79 Å, 1 Ca at 2.33 to 2.42 Å and 1 Fe at 2.37 to 2.41 Å. The shortest Fe–Fe distance is 3.17 Å, Ca–Fe 3.37 Å, Fe–Mo 3.39 Å, Ca–Mo 3.53 Å and Ca–Ca 3.71 Å.", "The other values and the later notes are of the crystal, and not of that form.", "No other structure of this formula was found to lie lower.", "The magnetic order is undecided, since the lowest states are too close to rank with confidence.", "The gap depends on the order: in r²SCAN+U and on the same k-points, another state, with opposed spins and no net moment, has a gap that is 0.06 eV wider.", "Occupations of the d shells' natural orbitals, out of 1 for each spin, with U = 2.5 eV on Fe and 2.7 eV on Mo: Fe1, majority 1.00, 0.99 × 2, 0.98 × 2 and minority 0.96, 0.13, 0.07, 0.05, 0.03; Fe2, majority 1.00, 0.99 × 2, 0.98 × 2 and minority 0.97, 0.14, 0.07, 0.05, 0.03; Mo1, majority 0.41 × 2, 0.40 × 2, 0.39 and minority 0.41, 0.39 × 2, 0.38, 0.37; Mo2, majority 0.96, 0.39, 0.38, 0.35, 0.33 and minority 0.37, 0.36, 0.34, 0.33, 0.25. Other sites are left out.", "The electrons with a U may settle in several states, and this is the lowest that a search found in this cell.", "The band gap runs from the top of the valence bands at the zone-boundary point k = (0.5, 0, 0) in the minority spin to the bottom of the conduction bands at the zone-boundary point k = (0.5, 0, −0.5) in the other. The least direct gap within one spin lies at the zone-boundary point k = (0.5, 0, 0). Here k is in the reciprocal axes of the conventional cell."]}, "run_times": {"relaxation_and_ground_state": ["The learned potential PET-OMat, first guess at the structure, which DFT may not use (37 atoms): 17 s on 4 vCPUs (AMD EPYC).", "r²SCAN+U single point, 151 runs: from 8 s (37 atoms, 36 k-points, light settings) to 2.2 min (74 atoms, 48 k-points, spin-polarised) on 16 vCPUs, summing to 2.1 h.", "r²SCAN+U search for the lowest filling of the orbitals, 4 runs (37 atoms, 6 k-points, spin-polarised, light settings): 1.7 to 38 min each on 4 vCPUs, summing to 70 min.", "r²SCAN+U single point (37 atoms, 24 k-points, spin-polarised): 1.9 min on 16 vCPUs (AMD EPYC).", "r²SCAN+U relaxation, 8 runs (spin-polarised): from 50 s (37 atoms, 24 k-points, 5 steps) to 5.6 min (37 atoms, 80 k-points, 14 steps) on 16 vCPUs (AMD EPYC), summing to 15 min.", "r²SCAN+U single point with band energies, 2 runs (37 atoms, 96 k-points, spin-polarised): 65 s (bands at 29 k-points) and 1.8 min (bands at 95 k-points) on 16 vCPUs (AMD EPYC).", "Together these used 43 vCPU-hours."]}}